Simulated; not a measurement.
{"formula": "Na2AgPdF6", "space_group": "P1", "property": "orbital make-up of the electronic states", "method": {"name": "r²SCAN, with Löwdin's projections of the states", "program": "our DFT code", "known_error": "In our tests on 61 crystals, our DFT code and VASP agreed within 0.05 eV on a centre and 1 point on a share nine times in ten, but another choice of orbitals often changes a share by 10 to 60% of itself, and typically moves a centre by 0.1 eV, or by 0.3 for an early metal's d and 0.7 for a metal's p."}, "notes": ["Our DFT code projects the states on free atoms' orbitals, made orthogonal by Löwdin's method, and our own script averages over energy, so counts and shares are approximate.", "A shell's centre is the mean energy of the middle 80% of its filled states, over all its element's atoms, and its marks are the means around their 10% and 90% points. Its count includes its share of the bonds, so a formally empty shell has one too.", "What a shell has below the lowest energy that is counted, as in the 2s bands of N, O and F, is left out, so its count can be short.", "Energies are from the valence-band top, and states are counted down to −12 eV. A shell may have gaps between its marks, so its centre is a mean and needn't be a level. Weight in a distant band can pull a mark far out, and the centre too.", "The shares of the highest filled and the lowest empty state are means over any states that are degenerate with them. Those within 0.3 eV can differ, since a flatter band nearby can outweigh that state.", "The rest of the states lies in shells that aren't named, such as most elements' outer s, or in no orbital, as between the atoms. Most metals' empty p shells aren't projected on, so their neighbours' counts and shares take in part of that weight.", "The remaining notes are on the crystal's structure and ground state.", "r²SCAN can choose the wrong magnetic order, or give one to a crystal that really has none."], "caution": "The crystal's structure or ground state is in some doubt; see the notes after the results.", "values": {"filled_shells": {"Ag 4d": {"electrons_per_atom": 9.8, "centre_eV": -1.8, "lower_mark_eV": -4.0, "upper_mark_eV": -0.9}, "Pd 4d": {"electrons_per_atom": 8.0, "centre_eV": -3.48, "lower_mark_eV": -6.6, "upper_mark_eV": -1.4}, "F 2p": {"electrons_per_atom": 5.7, "centre_eV": -4.56, "lower_mark_eV": -6.2, "upper_mark_eV": -2.6}}, "shares_within_0.3_eV_of_the_valence_band_top_percent": {"F 2p": 37, "Ag 4d": 36, "Pd 4d": 24, "the rest": 3}, "shares_within_0.3_eV_of_the_conduction_band_bottom_percent": {"Pd 4d": 49, "F 2p": 39, "Ag 4d": 7, "the rest": 4}, "shares_of_the_highest_filled_state_percent": {"F 2p": 39, "Ag 4d": 36, "Pd 4d": 23, "the rest": 2}, "shares_of_the_lowest_empty_state_percent": {"Pd 4d": 56, "F 2p": 38, "the rest": 6}, "other_spins_edge_below_the_valence_band_top_eV": 0.62, "other_spins_edge_above_the_conduction_band_bottom_eV": 0.44, "top_and_bottom_have_opposite_spins": false}, "structure": {"cell": {"a": 5.642, "b": 5.665, "c": 5.987, "alpha": 62.95, "beta": 62.41, "gamma": 60.94}, "sites": [["Na", "1a", 0, 0, 0], ["Na", "1a", 0.4871, 0.4808, 0.5293], ["Ag", "1a", 0.2014, 0.1961, 0.3903], ["Pd", "1a", 0.6925, 0.6884, 0.9162], ["F", "1a", 0.047, 0.7842, 0.7039], ["F", "1a", 0.3384, 0.6003, 0.1524], ["F", "1a", 0.4184, 0.0676, 0.6928], ["F", "1a", 0.6044, 0.8913, 0.157], ["F", "1a", 0.7914, 0.4498, 0.7015], ["F", "1a", 0.8886, 0.3093, 0.1945]], "relaxed_in": "r²SCAN", "starting_structure": "a calculated one from the Alexandria database"}, "ground_state": {"method": "r²SCAN", "program": "our DFT code", "energy_above_hull_meV_per_atom": 27, "magnetic_order": "ferromagnetic"}, "notes_on_the_results": {"notes": ["The remaining notes are on the crystal's structure and ground state.", "Without a U, the gap in r²SCAN of a compound with moments on an open d shell can be several times too narrow."]}, "run_times": {"this_property": ["Our DFT code, r²SCAN single point with density of states (10 atoms, 6×6×6 k-mesh, 1,584-point k-mesh for the density of states, spin-polarised): 4.0 min on 16 vCPUs (Intel Xeon)."]}}